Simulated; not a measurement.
{"formula": "Cs2Hg3S4", "space_group": "Ibam", "property": "the gap and the moments in a hybrid functional", "method": {"name": "a hybrid functional, starting from the crystal as relaxed in r²SCAN+rVV10", "program": "dft", "settings": {"hybrid": "B3LYP"}, "run_in": "B3LYP", "as_run": ["The DFT code calculated the crystal as relaxed in r²SCAN+rVV10, with no atom moved, in B3LYP, which has 20% exact exchange at every range, with parameters fitted to molecules."], "in_general": "Bands and any moments are made self-consistent in the hybrid from the ground state's magnetic order, with atoms held and without spin–orbit coupling. The less a crystal screens, the more exact exchange it needs. In our tests against 125 nonmagnetic solids' measured gaps, HSE06 was mostly nearer where PBE0 gave under 5 eV, which averaged 0.5 too wide. PBE0 was nearer above. Beyond 6.5 eV both fell short. The DFT code gives the levels and the moments, and our own scripts find the band edges among them."}, "notes": ["The DFT code calculated the crystal as relaxed in r²SCAN+rVV10, with no atom moved, in B3LYP, which has 20% exact exchange at every range, with parameters fitted to molecules."], "structure": {"cell": {"a": 6.252, "b": 11.627, "c": 14.379}, "sites": [["Cs", "8j", 0.2407, 0.3799, 0], ["Hg", "4a", 0, 0, 0.25], ["Hg", "8g", 0, 0.3431, 0.25], ["S", "16k", 0.2215, 0.1326, 0.1414]], "relaxed_in": "r²SCAN+rVV10", "starting_structure": "a measured one from the Crystallography Open Database"}, "values": {"band_gap_by_B3LYP_in_eV": 3.22}, "notes_on_the_results": {"notes": ["Band gap (B3LYP): 3.22 eV, direct, at Γ. The valence bands are as high at a point near k = (0.2, 0, 0), to within 0.01 eV. r²SCAN+rVV10's own gap is 2.26 eV, and direct. Here k is in the reciprocal axes of the conventional cell."]}, "run_times": {"this_calculation": ["B3LYP single point with band energies (18 atoms, 24 k-points, bands at 3 k-points): 52 s on 32 vCPUs (Intel Xeon)."]}}